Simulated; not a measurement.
{"formula": "Ta8Fe", "space_group": "I4/mmm", "property": "electric field gradients and quadrupole couplings", "method": {"name": "r²SCAN", "program": "dft", "known_error": "In our tests on 74 crystals, none a known magnet or with a U, 83 quadrupole couplings lay typically 10% from the measured ones, but small ones can be far off, and in four salts with nearly degenerate d orbitals Fe's Mössbauer splittings were mostly 1.6 to 3 times too large."}, "notes": ["The gradients are for atoms at rest. Vzz is the tensor's principal value of largest size. A coupling is the size of eQVzz/h, for the isotope's tabulated quadrupole moment Q (Stone, IAEA, INDC(NDS)-0833, 2021). A site's number counts its element's sites in the structure's order.", "Spin–orbit coupling is left out, which can move the gradients at and beside Ta. In our tests it moved some heavy elements' by next to nothing, and Bi's in Bi₂Se₃ by over half.", "The remaining notes are on the crystal's structure and ground state.", "r²SCAN puts the magnetic metals Cr, Fe and Co too low in energy beside many of their compounds, so one that has been made can seem unstable, most of all where that element is among its competing phases.", "r²SCAN can give a metal moments that are too large, or that the real one lacks, and can choose the wrong order."], "caution": "Some of these results are doubtful; see the notes after them.", "values": {"sites": {"Ta1": {"Vzz_1e21_V_per_m2": 1.6, "asymmetry": 0.41, "isotope": "181Ta", "quadrupole_coupling_size_MHz": 123, "highest_NQR_line_MHz": 25.9}, "Ta2": {"Vzz_1e21_V_per_m2": 6.16, "asymmetry": 0.37, "Vzz_axis": "at right angles to c", "isotope": "181Ta", "quadrupole_coupling_size_MHz": 472, "highest_NQR_line_MHz": 99.7}, "Fe": {"Vzz_1e21_V_per_m2": 3.24, "asymmetry": 0.08}}}, "structure": {"cell": {"a": 9.749, "c": 3.269}, "sites": [["Ta", "8h", 0.339, 0.339, 0], ["Ta", "8i", 0.3325, 0, 0], ["Fe", "2a", 0, 0, 0]], "relaxed_in": "r²SCAN", "starting_structure": "a calculated one from the Alexandria database"}, "ground_state": {"method": "r²SCAN", "program": "dft", "energy_above_hull_meV_per_atom": 51, "magnetic_order": "antiferromagnetic", "kind_of_order_is_decided_in_this_method": false}, "notes_on_the_results": {"notes": ["At Ta1, a coarser mesh of k-points changes the gradient by 8%.", "By Löwdin's projections, Ta1's d orbitals hold 4.08 electrons, and dxy + dx²−y² − (dxz + dyz)/2 − dz² is +0.10, with z along the axis of Vzz; Ta2's d orbitals hold 4.19 electrons, and dxy + dx²−y² − (dxz + dyz)/2 − dz² is −0.04, with z along the axis of Vzz. These counts move charge from anions to cations, so they compare only between sites with like neighbours, and to about 0.03 electron. A positive imbalance makes Vzz more positive, but uneven p orbitals, which aren't counted, often outweigh it.", "At Fe, a coarser mesh of k-points may change the gradient by up to a quarter, or by 0.04 × 10²¹ V/m² where it is small.", "The gradients are those of the magnetic state, whose order, uneven filling of the orbitals or slight distortion can give a site a gradient or an asymmetry that the structure's symmetry forbids. Where it makes a site's atoms differ, the largest is given. Vzz runs from −1.30 to +1.60 at Ta1. An NQR line leaves out the hyperfine field of that order, which would split it.", "The remaining notes are on the crystal's structure and ground state.", "The magnetic order is undecided, since the lowest states are too close to rank with confidence.", "In its magnetic order, a distortion strains the crystal by up to 0.2%, which is averaged out in the structure that is given."]}, "run_times": {"this_property": ["r²SCAN single point with electric field gradients, 2 runs (18 atoms, spin-polarised): 66 s (640 k-points) and 66 s (324 k-points) on 16 vCPUs (AMD EPYC).", "r²SCAN single point (18 atoms, 324 k-points, spin-polarised): 56 s on 16 vCPUs (AMD EPYC).", "Together these used 50 vCPU-minutes."]}}